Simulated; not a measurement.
{"formula": "HgS", "space_group": "P6_3/m", "property": "pair of antisites", "of": {"defect": "Hg and S on each other's sites", "charge": 0}, "method": {"name": "r²SCAN+rVV10 supercell, relaxed in a fixed cell", "program": "dft", "known_error": "It wasn't checked against measurement; in our tests larger cells changed it by up to 0.52 eV, and may change it by more where the two atoms aren't neighbours or leave their sites."}, "notes": ["Only the neutral defect was calculated, though in a crystal with a gap a charged one may cost less.", "The values leave out spin–orbit coupling."], "caution": "The crystal's structure or ground state is in some doubt; see the notes after the results.", "structure": {"cell": {"a": 10.221, "c": 4.07}, "sites": [["Hg", "6h", 0.0651, 0.3706, 0.25], ["S", "6h", 0.0975, 0.6749, 0.25]], "relaxed_in": "r²SCAN+rVV10", "starting_structure": "a calculated one from the Alexandria database"}, "values": {"energy_to_exchange_two_nearby_atoms_eV": null}, "ground_state": {"method": "r²SCAN+rVV10", "program": "dft", "energy_above_hull_meV_per_atom": 139, "magnetic_order": "none"}, "notes_on_the_results": {"notes": ["Its energy isn't settled. Of the 26 atoms over 5.0 Å away, it moves 14 by more than the 0.5 Å that is allowed. The largest such move is Hg's 1.00 Å, so the supercell may be too small for it, or the crystal unstable. The crystal itself has a lower form, into which the defect lets it relax. With both atoms back on their own sites, the supercell of 48 atoms relaxes to 16 meV per atom under the crystal, or 0.74 eV in all. There Hg has moved furthest, by 1.79 Å, and to within 0.1 Å the space group is P1. In a supercell of 48 atoms that repeats every 10.2 Å, the calculation gave 1.46 eV for the exchange of Hg–S (2.43 Å). The swap is set against the supercell relaxed without it, which lies 0.74 eV under the undistorted crystal. A lone swap's energy in this crystal may be very different, so nothing here counts as a value. A learned potential (PET-OMat) gave DFT its first guess.", "The remaining notes are on the crystal's structure and ground state.", "The crystal lies 139 meV per atom above another structure of this formula, a measured one (COD 9012082) in space group P3_221.", "In r²SCAN+rVV10, a gap as narrow as this crystal's is often half the real one, or less."]}, "run_times": {"this_property": ["The learned potential PET-OMat, relaxations of a supercell with an antisite pair (48 atoms, 2 defect positions): 1.7 min on 16 vCPUs (AMD EPYC).", "r²SCAN+rVV10 relaxation in a fixed cell, 5 runs (48 atoms, 18 k-points): from 2.9 min (18 steps) to 5.8 min (22 steps) on 16 vCPUs (AMD EPYC), summing to 20 min.", "r²SCAN+rVV10 single point, 3 runs: from 13 s (12 atoms, 576 k-points) to 3.6 min (48 atoms, 144 k-points) on 16 vCPUs, summing to 7.5 min.", "r²SCAN+rVV10 single point (12 atoms, 72 k-points): 9 s on 4 vCPUs (AMD EPYC).", "Together these used 7.7 vCPU-hours.", "Its runs, timed or not, include those on the perfect crystal."]}}